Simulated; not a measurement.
{"formula": "KBa4B3N6", "space_group": "Im-3m", "property": "refractive index and optical absorption", "method": {"name": "r²SCAN by independent particles, moved to HSE06's gap, without excitons, local fields, phonons or spin–orbit coupling", "program": "dft", "known_error": "In our tests on 54 crystals with direct gaps over 1.2 eV, it missed the refractive index measured below the gap by 3% on average, while Abbe numbers were about a quarter too high, and absorption near the edge was often only half the measured."}, "notes": ["The onsets share the error of HSE06's gap. In our tests on 150 semiconductors to which it gave 1 to 4 eV, HSE06 missed the measured gap by 0.3 eV on average, and was up to about 1 eV too narrow in ionic ones.", "The remaining notes are on the crystal's structure and ground state.", "The gap in r²SCAN is typically 20 to 30% too narrow, by our tests."], "values": {"refractive_index_at_long_wavelengths": 2.0, "electronic_permittivity": 4.02, "refractive_index_at_589_nm": 2.07, "abbe_number": 20, "onset_of_direct_absorption_at_1_per_μm_eV": 3.67, "onset_above_band_gap_eV": 0.59, "onset_of_direct_absorption_at_10_per_μm_eV": 4.03, "direct_absorption_at_589_nm_per_μm": 0, "efficiency_of_an_ideal_solar_cell_0.5_μm_thick_by_direct_absorption_percent": 0.5}, "structure": {"cell": {"a": 8.049}, "sites": [["K", "2a", 0, 0, 0], ["Ba", "8c", 0.25, 0.25, 0.25], ["B", "6b", 0, 0.5, 0.5], ["N", "12e", 0.333, 0, 0]], "relaxed_in": "r²SCAN", "starting_structure": "a calculated one, made by putting other elements into a structure from the Materials Project or the Crystallography Open Database and relaxing it with the learned potential PET-OMat"}, "ground_state": {"method": "r²SCAN", "program": "dft", "energy_above_hull_meV_per_atom": 0, "magnetic_order": "none"}, "notes_on_the_results": {"notes": ["Every transition is moved up by 0.73 eV, which makes the least direct gap 3.67 eV, as in HSE06. The band gap in HSE06 is 3.08 eV, and without phonons nothing is absorbed between the two.", "The transition across r²SCAN's least direct gap, at H, is allowed: its Kane energy 2|p|²/m is 1.14 eV, as a mean over polarisations. Several states lie at each end, and the Kane energy is summed over those at one end.", "Up to 11 eV, the mean ε₂, smoothed by 0.1 eV, has peaks of 3.1 at 4.9 eV and 8.4 at 8.2 eV.", "Sunlight (AM1.5G) offers 1.4 mA/cm² above the band gap of 3.08 eV, of which a film 500 nm thick on a mirror, with no reflection at its front, absorbs 0.2 by direct transitions. With only the radiative loss of a perfect absorber with that gap, a film's efficiency would be 0.5%. With so indirect a gap a real film also absorbs with a phonon's help, as silicon does, and could be far more efficient."]}, "run_times": {"this_property": ["HSE06 single point (14 atoms, 32 k-points): 12 s on 16 vCPUs (AMD EPYC).", "r²SCAN single point with independent-particle optics (14 atoms, 4×4×4 k-mesh, 116 bands, k·p interpolation between the k-points): 24 s on 4 vCPUs (Intel Xeon).", "r²SCAN single point with independent-particle optics (14 atoms, 4×4×4 k-mesh, 1 k-point for the optics, 45 empty bands): 10 s on 4 vCPUs (Intel Xeon).", "Together these used 5.5 vCPU-minutes."]}}